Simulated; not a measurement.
{"formula": "Mn3O4", "space_group": "I4_1/amd", "property": "the elastic constants, and the bulk, shear and Young's moduli", "method": {"name": "small strains, starting from the crystal as relaxed in PBE+D3", "program": "our DFT code", "run_in": "PBE+D3", "as_run": ["Our DFT code strained the relaxed crystal, in PBE+D3."], "by_quantity": ["bulk modulus: PBE+D3, Hill's mean"], "in_general": "The cell is strained slightly along each independent direction, its atoms are relaxed, and the elastic constants are read from the stresses, in the ground state's own method and magnetic order. The moduli are Hill's means for a dense polycrystal at 0 K. They say how a perfect crystal gives at first, and nothing of when it yields or breaks. Our DFT code, VASP or ABINIT gives the forces and stresses, and our own scripts fit the constants to them. Outside our DFT code they also relax the atoms, and they correct VASP's stress for its cutoff."}, "notes": ["Our DFT code strained the relaxed crystal, in PBE+D3."], "caution": "Some of these results are doubtful; see the notes after them.", "values": {"bulk_modulus_in_GPa": 127, "shear_modulus_in_GPa": 41, "Young's_modulus_in_GPa": 112}, "structure": {"origin_choice": 2, "cell": {"a": 5.728, "c": 9.433}, "sites": [["Mn", "4a", 0, 0.75, 0.125], ["Mn", "8d", 0, 0, 0.5], ["O", "16h", 0, 0.0248, 0.2556]], "relaxed_in": "PBE+D3", "starting_structure": "a measured one from the Crystallography Open Database"}, "notes_on_the_results": {"notes": ["Elastic constants in GPa (atoms relaxed under strains of about 1%, x along a and y in the plane of a and b, averaged over magnetic domains): C₁₁ = 238, C₁₂ = 90.5, C₁₃ = 94.9, C₃₃ = 143, C₄₄ = 41.5, C₆₆ = 24.1.", "A polycrystal, by Hill's mean: bulk modulus 127 GPa, shear modulus 41.2 GPa, Young's modulus 112 GPa, Poisson's ratio 0.35."], "on_the_method": {"caveats": ["D3's coefficients change steeply with this crystal's size, which may have given it a false cell, energy, modulus or magnetic order."]}}, "run_times": {"this_calculation": ["Our DFT code, PBE+D3 relaxation in a fixed cell for the elastic constants, 7 runs (14 atoms, 7×7×7 k-mesh, spin-polarised): from 44 s (1 step) to 5.0 min (5 steps) on 16 vCPUs, summing to 20 min."]}}